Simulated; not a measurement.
{"formula": "Y2Ni2GaAl", "space_group": "Pm", "property": "relaxed structure and formation energy", "method": {"name": "r²SCAN", "program": "dft", "known_error": "On alloys and other crystals with few anions or none in our tests, it missed measured formation enthalpies by 0.05 eV per atom and volumes by 1.5% on average. Its competing phases and elements may have used any of our builds. Put on one zero, their energies agreed within 0.13 meV per atom in nine of ten, but about one magnetic run in fifty ended in another state."}, "notes": ["A learned potential took the relaxation's first steps, and DFT finished it. No distortion of lower symmetry was looked for, except any that an order of spins or orbitals brings, so the crystal may be unstable against one.", "The hull is built from a list of measured and predicted phases of these elements, in the same method. Most of those were relaxed by a learned potential and then loosely by DFT, which in a few left the potential's cell as it was.", "In our tests the cohesive energies of 22 transition metals missed by 0.4 eV per atom on average, and a compound carries its elements' errors in proportion.", "The states at the Fermi level are averaged over about 0.1 eV.", "A label such as Y1 counts that element's sites, in the structure's order.", "Our list of phases has no other structure of this formula, so none was compared."], "values": {"formation_energy_eV_per_atom": -0.61, "energy_above_hull_meV_per_atom": 20, "cohesive_energy_eV_per_atom": 4.61, "band_gap_eV": 0.0, "states_at_fermi_level_per_eV_per_atom": 0.77, "unenhanced_sommerfeld_coefficient_mJ_per_K2_per_mol_of_atoms": 1.81, "density_g_per_cm3": 6.08, "volume_Å3_per_atom": 17.84, "magnetic_order": "none", "dimensions_of_bonding": 3, "is_polar": true, "nearest_neighbours_Å": {"Ni–Al": 2.49, "Ni–Ga": 2.54, "Y–Ni": 2.82}, "neighbours": {"Y1, Y4 and Y6": "5 Ni at 2.82 to 2.91 Å, 4 Al at 3.11 to 3.18 Å, 2 Ga at 3.06 to 3.16 Å and 4 Y at 3.58 to 3.66 Å", "Y2, Y3 and Y5": "5 Ni at 2.83 to 2.91 Å, 4 Ga at 3.05 to 3.15 Å, 2 Al at 3.11 to 3.18 Å and 4 Y at 3.59 to 3.67 Å", "Ni1": "4 Al (2 at 2.50 and 2 at 2.51 Å), 2 Ga at 2.54 Å and 3 Y at 2.91 Å", "Ni2": "2 Al at 2.49 Å, 4 Ga (2 at 2.54 and 2 at 2.55 Å) and 3 Y (1 at 2.86, 1 at 2.89 and 1 at 2.90 Å)", "Ni3 and Ni5": "2 Al at 2.71 to 2.73 Å, 1 Ga at 2.76 to 2.77 Å and 6 Y at 2.82 to 2.85 Å", "Ni4 and Ni6": "1 Al at 2.69 to 2.70 Å, 2 Ga at 2.71 to 2.72 Å and 6 Y at 2.82 to 2.85 Å", "Ga1 and Ga2": "4 Ni at 2.54 to 2.76 Å, 1 Al at 2.83 Å, 1 Ga at 2.92 Å and 6 Y at 3.05 to 3.15 Å", "Ga3": "4 Ni (2 at 2.54, 1 at 2.72 and 1 at 2.77 Å), 2 Al at 2.85 and 2.86 Å and 6 Y (2 at 3.06, 2 at 3.15 and 2 at 3.16 Å)", "Al1 and Al2": "4 Ni at 2.50 to 2.72 Å, 1 Al at 2.82 Å, 1 Ga at 2.85 to 2.86 Å and 6 Y at 3.11 to 3.18 Å", "Al3": "4 Ni (2 at 2.49, 1 at 2.71 and 1 at 2.73 Å), 2 Ga at 2.83 Å and 6 Y (2 at 3.11 and 4 at 3.18 Å)"}, "shortest_distances_of_other_pairs_Å": {"Ni–Ni": 3.83}, "lowest_mixture_of_other_formulas": [{"formula": "Y3Ni6Al2", "space_group": "Im-3m", "share_of_atoms": 0.458, "formation_energy_eV_per_atom": -0.528, "structure_is_from": "the Materials Project"}, {"formula": "YGa", "space_group": "Cmcm", "share_of_atoms": 0.333, "formation_energy_eV_per_atom": -0.764, "structure_is_from": "the Materials Project"}, {"formula": "YNi3Al2", "space_group": "P6/mmm", "share_of_atoms": 0.125, "formation_energy_eV_per_atom": -0.611, "structure_is_by_analogy": true}, {"formula": "YNiAl2", "space_group": "Cmcm", "share_of_atoms": 0.083, "formation_energy_eV_per_atom": -0.681, "structure_is_from": "the Materials Project"}], "energy_above_that_mixture_meV_per_atom": 20}, "structure": {"cell": {"a": 6.975, "b": 3.826, "c": 12.036, "beta": 90.15}, "sites": [["Y", "1a", 0, 0, 0], ["Y", "1a", 0.0032, 0, 0.4152], ["Y", "1a", 0.1298, 0, 0.7056], ["Y", "1a", 0.4997, 0, 0.9129], ["Y", "1a", 0.5082, 0, 0.5016], ["Y", "1a", 0.6321, 0, 0.2066], ["Ni", "1a", 0.2143, 0, 0.2074], ["Ni", "1a", 0.7141, 0, 0.7074], ["Ni", "1b", 0.2055, 0.5, 0.8757], ["Ni", "1b", 0.2161, 0.5, 0.5379], ["Ni", "1b", 0.7064, 0.5, 0.0375], ["Ni", "1b", 0.7092, 0.5, 0.3733], ["Ga", "1b", 0.4722, 0.5, 0.7071], ["Ga", "1b", 0.8359, 0.5, 0.5873], ["Ga", "1b", 0.9742, 0.5, 0.2079], ["Al", "1b", 0.3279, 0.5, 0.0905], ["Al", "1b", 0.3315, 0.5, 0.3248], ["Al", "1b", 0.8272, 0.5, 0.8223]], "relaxed_in": "r²SCAN", "before_relaxation": {"source": "a guess, made by putting other elements into another crystal's structure, and relaxing or resizing it with learned potentials", "space_group": "Pm", "cell": {"a": 7.054, "b": 3.71, "c": 12.198, "beta": 90.05}, "sites": [["Y", "1a", 0, 0, 0], ["Y", "1a", 0.0071, 0, 0.4141], ["Y", "1a", 0.1327, 0, 0.704], ["Y", "1a", 0.499, 0, 0.9117], ["Y", "1a", 0.514, 0, 0.501], ["Y", "1a", 0.6349, 0, 0.2053], ["Ni", "1a", 0.2165, 0, 0.2072], ["Ni", "1a", 0.7158, 0, 0.7059], ["Ni", "1b", 0.2037, 0.5, 0.8747], ["Ni", "1b", 0.2208, 0.5, 0.5357], ["Ni", "1b", 0.7052, 0.5, 0.0356], ["Ni", "1b", 0.7133, 0.5, 0.3721], ["Ga", "1b", 0.4731, 0.5, 0.7064], ["Ga", "1b", 0.8417, 0.5, 0.5863], ["Ga", "1b", 0.9761, 0.5, 0.2075], ["Al", "1b", 0.3305, 0.5, 0.0895], ["Al", "1b", 0.3364, 0.5, 0.3248], ["Al", "1b", 0.83, 0.5, 0.8218]]}}, "notes_on_the_results": {"notes": ["The formation energy is relative to hcp Y (ferromagnetic in r²SCAN, unlike the real metal; the moments lower that metal by about 40 meV per Y atom), ferromagnetic fcc Ni, α-Ga and fcc Al.", "The relaxed crystal is itself among the listed phases, one built by analogy with a form of Ce₂Ni₂GaAl.", "No lower state came from starting with parallel spins."]}, "run_times": {"relaxation_and_ground_state": ["The learned potential PET-OMat, first guess at the structure, which DFT may not use (18 atoms): 9 s on 4 vCPUs (Intel Xeon).", "r²SCAN single point (18 atoms, 30 k-points, spin-polarised): 40 s on 4 vCPUs (AMD EPYC).", "r²SCAN single point, 4 runs (18 atoms): from 13 s (120 k-points, light settings) to 31 s (270 k-points) on 16 vCPUs (AMD EPYC), summing to 94 s.", "r²SCAN relaxation, 2 runs (18 atoms): 31 s (120 k-points, 5 steps) and 95 s (270 k-points, 8 steps) on 16 vCPUs (AMD EPYC).", "r²SCAN single point with band energies (18 atoms, 150 k-points, bands at 212 k-points): 46 s on 16 vCPUs (AMD EPYC).", "Together these used 74 vCPU-minutes."]}}